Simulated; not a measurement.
{"formula": "Sc5As2P2", "space_group": "Cmce", "property": "magnetic ground state among collinear orders", "method": {"name": "r²SCAN", "program": "dft", "known_error": "On metals with no moment on V to Ni or in an f shell in our tests, it told rightly whether a magnet has a net moment or is an antiferromagnet in 4 of 7, gave moments to 7 of 18 that have no magnetic order, and made weak magnets' moments several times too large. Its competing phases and elements may have used any of our builds. Put on one zero, their energies agreed within 0.13 meV per atom in nine of ten, but about one magnetic run in fifty ended in another state."}, "notes": ["The moments are spins alone, and a site's is that within a sphere whose radius is about 0.4 of its atom's shortest bond.", "A label such as Sc1 counts that element's sites, in the structure's order.", "The polarisation is averaged over about 0.1 eV."], "caution": "Some of these results are doubtful; see the notes after them.", "values": {"magnetic_order": "ferromagnetic", "kind_of_order_is_decided_in_this_method": true, "net_moment_μB_per_formula_unit": 2.05, "magnetisation_T": 0.14, "site_moments_μB": {"Sc1": 0.3, "Sc2": 0.23, "As": -0.03}, "spin_polarisation_at_fermi_level_percent": 5, "list_of_orders": [{"order": "parallel spins", "energy_meV_per_magnetic_atom": 0}, {"order": "no moments", "energy_meV_per_magnetic_atom": 5.3}]}, "structure": {"cell": {"a": 13.343, "b": 7.132, "c": 7.14}, "sites": [["Sc", "4a", 0, 0, 0], ["Sc", "16g", 0.132, 0.1586, 0.3416], ["As", "8d", 0.2014, 0, 0], ["P", "8f", 0, 0.1455, 0.6435]], "relaxed_in": "r²SCAN", "starting_structure": "a calculated one from the Alexandria database"}, "ground_state": {"method": "r²SCAN", "program": "dft", "energy_above_hull_meV_per_atom": 62}, "notes_on_the_results": {"notes": ["By their coarse meshes of k-points, the list's energies can be several meV off.", "DFT often gives a metal weak moments that the real one lacks, so this one's may not be real.", "This is the lowest state found from seven collinear starts. The list's distances and energies, per Sc, are from rougher runs with fewer k-points, on the structure relaxed from parallel spins. With the two compared states relaxed and with the full k-points, the best other state lies 4.5 meV per Sc higher.", "It isn't a half-metal: the minority spin has a gap of 0.24 eV, but the Fermi level lies 0.30 eV above it."]}}